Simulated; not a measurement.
{"defect": "a dangling bond on Si, backed by three Si", "passivant": "S", "place": "0.6 Å into the Si from interface 1, the upper (001) face of Si under HfO₂", "stack": "HfO₂ on Si(001)", "series": ["one dangling bond's passivants (at H111, a dangling bond on Si, backed by three Si) in a stack of HfO₂ on Si(001), by the passivant", "S on the dangling bonds in a stack of HfO₂ on Si(001)"], "model": "The clean cell has 237 atoms and is 10.9 × 10.9 Å in the plane. It repeats 17 Å of Si and 14 Å of amorphous HfO₂, with no vacuum. The cell is a periodic stack of 17 Å of Si(001), at its own r²SCAN lattice in the plane, and 14 Å of amorphous HfO₂, of about 10.0 g/cm³. The channel's two faces have 24 Si–O and 4 Si–H bonds, and 2 Si–Si between their own atoms. The film has just enough oxygen to close every shell. The learned potentials NEP89 and PET-MAD melted the film and cooled it over about 160 ps, with restraints that kept the faces' chosen bonds, the layers and a small dipole, and kept it from crystallising. It was chosen from several such quenches for a clean gap and a weak field in the channel, in r²SCAN. r²SCAN made and undid 24 defects in it, to let it settle, and relaxed its atoms and its period. A real interface has many local structures, and this is only one model.", "method": "Plane-wave PAW DFT in our DFT code, with waves that fade out about a cutoff of 510 eV and end at 561, the one k-point (¼, ¼, ¼) and 0.01 eV of Gaussian smearing. The meta-GGA r²SCAN and the screened hybrid HSE06 each relaxed all the atoms, at a fixed lattice. The learned potential PET-MAD, which knows no charge, relaxed 12 starts of the bare defect and 44 with the passivant, and proposed their forms. Rough neutral single points, and then the relaxed states' orbitals, suggested which charges could be stable with the Fermi level between about -1.6 and 2.7 eV on HSE06's scale below. No charge past ±4 was tried, nor past ±2 in a cell that differs from the clean one only by an O atom or an added H. r²SCAN relaxed the likeliest forms, and any that were built by rule, with the charge +1, 0 or −1 when bare and +1, 0 or −1 with the passivant. In each charge that the passivated one held, it also relaxed any new form among the lowest two that another learned potential found from those forms and 32 or more distortions. For the passivated defect that search had two rounds, whose starts and forms are counted together, repeats included. The second had more and other distortions, and handed up to twice as many forms to r²SCAN. HSE06 relaxed the lowest of them, and further starts. Each charge's lowest state was then solved again with a free spin and a search for lower electronic states. A charge counts only if it stays at the defect, and its periodic images are removed by this study's own solution of Komsa and Pasquarello's model for layered dielectrics. The single points are only of the charges that HSE06 holds. So small a cell can't show a shallow level. A layer's band edges are calculated apart, in the same functional on a k-mesh, and lined up by the potential at its inner atoms. They are the bulk material's, and lack a thin layer's confinement, though a monolayer's are those of the lone sheet. A crystal's have r²SCAN's shift from spin–orbit coupling, which nothing else has, and a glass's lie in the tails of its bands. No energy has vibrations or temperature.", "known_errors": "Against 10 measured activation energies of H₂'s reaction with dangling bonds and of the H's loss, with zero-point terms, HSE06 was 0.35 eV off on average (16% of their size). That missed our marks, but beat predicting no change between like cases. The others' mean misses were: HISS 0.36 eV (17%), r²SCAN 0.39 eV (18%). At the Si and Ge of a channel, its barriers counted from H₂ in the gas were on average 0.33 eV too low (21%), and its energies to free an H atom 0.48 eV too high (18%). Some of the measured barriers count from H₂ dissolved in the oxide, which could move that first error by 0.1 eV (6%) either way. Those are all in Si, SiGe, SiC or SiO₂, and no other material's, passivant's or step's energy was checked. r²SCAN's anharmonic X–H stretches were on average 2.6% from 12 measured ones, some of them on free surfaces. That failed our check, as it did no better between like cases than predicting no change. Against 10 measured levels of dangling bonds at Si and SiC under SiO₂, HSE06 was 0.58 eV off on average (28% of the gap). That failed our check, as it did no better between like cases than predicting no change. On Si its +1/0 levels were on average 0.31 eV too low (28%), and its 0/−1 levels 0.13 eV too high (12%). On SiC those of a C adatom over a second-layer C, which may not be the measured centre, were 2.01 eV too high (62%). Against 46 measured levels of main-group defects in bulk crystals, placed in the middle of such stacks' channels, HSE06 gave a value for 43, and was 0.13 eV off on average (7% of the gap). That missed our marks, but beat predicting no change between like cases. Against 24 measured levels of transition metals placed likewise, HSE06 was 0.18 eV off on average (13% of the gap). That passed our check. Against 9 measured levels in insulators, which are less surely assigned, HSE06 gave a value for 7, and was 0.54 eV off on average (8% of the insulator's calculated gap), mostly too low. That missed our marks, but beat predicting no change between like cases. Against 36 measured valence offsets at insulators, HSE06 was 0.73 eV off on average (36% of their size), mostly too low. That missed our marks, but beat predicting no change between like cases. HSE06's isotropic hyperfine couplings were a median of 22% from 9 measured ones. That missed our marks, but beat predicting no change between like cases. This stack's HSE06 barrier for holes from Si into amorphous HfO₂, as a mean over its interfaces, is 0.20 eV (8%) under the median of 6 laboratories' measurements, which span 0.6 eV. This stack's HSE06 barrier for electrons from the valence edge of Si into amorphous HfO₂, as a mean over its interfaces, is 0.07 eV (2%) under one laboratory's measurement. A 4×4 k-mesh moved r²SCAN's formation energies of seven defects by up to 0.03 eV (about 1%) in a stack on Si that is 12 Å wide, and a Si vacancy's by 0.18 eV (about 5%) in one of 11 Å. The search for forms had one round unless the method says two, and it can miss a lower one, above all in a glass. After one round, a harder search put some charge over 0.1 eV lower in r²SCAN in 18 of 70 random defects, by 0.55 eV on average (19% of those formation energies) and up to 1.3. After two, a third round did so in 8 of 50 others, by 0.47 eV on average (23% of those formation energies) and up to 1.0. A state with fewer than two unpaired electrons had our DFT code's light search for lower electronic states, and its standard one lowered none of 180 such states. In 139 defects, VASP's r²SCAN levels on the same structures differed by 0.02 eV on average (0.8% of the first layer's HSE06 gap). In 73 cases drawn at random, a wider search from another seed found a passivated form over 0.1 eV lower in r²SCAN for 21, by up to 3.44 eV (74% of its binding energy). In 69 cases, VASP's r²SCAN binding energy on the same structures differed by 0.03 eV on average (0.5%).", "notes": ["The stack was built round an H atom at this site, so a larger passivant may have less room than one that was there as the insulator grew.", "In each charge the search preferred forms in which the passivant stays as a cap on that atom. One with other bonds can be lower.", "In HSE06 the passivant isn't only a cap, as it also bonds to other atoms: in charge +1 and 0, Si99; in charge −1, Hf146 and Hf182. Such a charge's energies aren't those of one bond.", "Where a charge has rebonded, that goes into its binding and reaction energies too.", "Bare: In r²SCAN charge +1 lies 0.39 eV lower, by its relaxation alone, once the defect has moved to a site nearby, which isn't counted here.", "With the passivant: In HSE06's charge 0 every held start rebonded, so that the defect left the site at which it was made, or spread into the glass. A level to a charge that stayed includes that rearrangement, which needn't be undone when the carrier returns.", "With the passivant: In r²SCAN charge +1 lies 0.55 eV lower, by its relaxation alone, once the defect has moved to a site nearby, which isn't counted here.", "With the passivant: In r²SCAN charge −1 lies 0.63 eV lower, by its relaxation alone, once the defect has moved to a site nearby, which isn't counted here.", "With the passivant: In HSE06 these atoms have left their sites in the clean stack, by up to 1.8 Å: in charge +1, O110. The energies and levels of such a charge include that rearrangement.", "With the passivant: The defect may have further levels in its own layer's wider gap, since a charge whose orbital lies in the bands of Si can't be kept on it here.", "With the passivant: In charge −1 it lies 0.6 Å into the amorphous HfO₂ from interface 1, the upper (001) face of Si under HfO₂.", "With the passivant: At a level outside the gap of Si, one of the two charges would in time give its carrier to those bands. It stays at the defect here, since this thin cell's gap is wider or its own atoms hold it."], "conventions": "Edges, levels and orbitals count from each functional's own valence edge of Si, where that layer comes nearest to the bare defect. A built-in field makes that edge vary with depth, which moves any energy that changes the charge. A binding energy is what it takes to remove the passivant, and a reaction energy is negative where passivation gives energy off. A solid element has its r²SCAN structure, a dense k-mesh, and no spin unless it's Cr, Mn, Fe, Co or Ni. An energy at an edge or at mid-gap has the Fermi level there in Si, and each defect in its lowest held charge. Atoms keep their numbers in the clean stack, added ones follow those, and z runs across the layers. Each near atom is at its periodic image nearest the defect, so a bond may cross the cell's edge. An IAO charge is an atom's charge in our DFT code's intrinsic atomic orbitals.", "band_edges_eV": {"HSE06": {"Si": {"valence": 0.0, "conduction": 1.13}, "amorphous HfO₂": {"valence": -2.18, "conduction": 3.38}}, "HISS": {"Si": {"valence": 0.0, "conduction": 1.41}, "amorphous HfO₂": {"valence": -2.5, "conduction": 3.86}}, "TASK": {"Si": {"valence": 0.0, "conduction": 1.0}, "amorphous HfO₂": {"valence": -1.91, "conduction": 3.41}}, "r²SCAN": {"Si": {"valence": 0.0, "conduction": 0.76}, "amorphous HfO₂": {"valence": -1.67, "conduction": 2.78}}, "G₀W₀ from HSE06, in the bulk crystal, on HSE06's scale, with no like correction to the defect's levels": {"known_error": "G₀W₀'s edges aren't shown to be better than the hybrids'. It has no vertex terms or vibrations, its gap of Si is 1.41 eV, or 26% over the 1.12 measured at room temperature, and a start from r²SCAN made seven crystals' gaps 6 to 15% narrower.", "Si": {"valence": -0.55, "conduction": 0.86}}}, "binding_energy_eV": {"against a free S atom": {"with both in charge +1": {"HSE06": 3.54, "HISS": 3.5, "r²SCAN": 3.67}, "with both in charge 0": {"HSE06": 3.89, "HISS": 3.94, "r²SCAN": 4.16}, "with both in charge −1": {"HSE06": 3.53, "HISS": 3.56, "r²SCAN": 3.8}, "at the valence edge": {"HSE06": 3.84, "HISS": 3.77, "r²SCAN": 4.16}, "at mid-gap": {"HSE06": 3.89, "HISS": 3.94, "r²SCAN": 4.16}, "at the conduction edge": {"HSE06": 3.62, "HISS": 3.72, "r²SCAN": 4.02}}}, "reaction_energy_at_mid-gap_eV": {"exchanging atoms with orthorhombic S₈": {"HSE06": -1.05, "HISS": -1.25, "r²SCAN": -1.21}, "from H₂S, giving off H₂": {"HSE06": -0.62, "HISS": -0.75, "r²SCAN": -0.93}}, "effect on the gap of Si": {"bare, it has a deep level in the gap; with the passivant, it is neutral across the gap": ["HSE06", "HISS", "TASK", "r²SCAN"]}, "lowest_held_charges_as_the_Fermi_level_rises_through_that_gap": {"bare": {"HSE06": ["+1", "0", "−1"], "HISS": ["+1", "0", "−1"], "TASK": ["0", "−1"], "r²SCAN": ["0", "−1"]}, "passivated": {"HSE06": ["0"], "HISS": ["0"], "TASK": ["0"], "r²SCAN": ["0"]}}, "charge_transition_levels_eV": {"bare": {"+1/0": {"HSE06": 0.05, "HISS": 0.17, "TASK": -0.21, "r²SCAN": -0.2}, "0/−1": {"HSE06": 0.85, "HISS": 1.19, "TASK": 0.73, "r²SCAN": 0.62}}, "passivated": {"+1/0": {"HSE06": -0.3, "HISS": -0.27, "TASK": -0.57, "r²SCAN": -0.68}, "0/−1": {"HSE06": 1.22, "HISS": 1.57, "TASK": 1.04, "r²SCAN": 0.98}}}, "agreement_of_the_functionals": {"spread_of_the_binding_energy_at_mid-gap": "0.27 eV, or 7% of HSE06's binding energy", "all_give_the_reaction_with_the_elements_one_sign": true}, "bare_at_mid-gap_in_HSE06": [{"charge": "0", "net_spin_moment_mu_B": 1, "atoms": [{"atom": "Si100", "bonds_angstrom": {"Si91": 2.335, "Si92": 2.346, "Si99": 2.398}, "bond_angles_degrees": [109.0, 109.1, 112.7], "iao_charge": -0.06, "iao_charge_in_the_clean_stack": 0.05}], "largest_move_of_a_host_atom_angstrom": {"within 5 Å": 0.07, "beyond": 0.04}, "hirshfeld_spins": {"Si100": 0.55}, "hyperfine_couplings_MHz": [{"atom": "Si100", "isotope": "Si-29", "isotropic": -261.6, "principal_values": [-398.8, -193.5, -192.5]}, {"atom": "Si83", "isotope": "Si-29", "isotropic": -50.0, "principal_values": [-55.9, -47.8, -46.2]}, {"atom": "Si84", "isotope": "Si-29", "isotropic": -47.3, "principal_values": [-51.9, -46.0, -44.1]}, {"atom": "Si99", "isotope": "Si-29", "isotropic": -8.1, "principal_values": [-16.4, -4.9, -3.0]}], "localised_orbitals": [{"eV": -0.22, "spin": "up", "filling": 1.0, "share_on_the_near_atoms": 0.42, "largest_shares": {"Si100": 0.2, "Si83": 0.03}}, {"eV": 1.2, "spin": "down", "filling": 0.0, "share_on_the_near_atoms": 0.69, "largest_shares": {"Si100": 0.35, "Si99": 0.05}}], "included_correction_for_periodic_images_eV": 0.0}], "passivated_in_HSE06": [{"charge": "+1", "net_spin_moment_mu_B": 0, "atoms": [{"atom": "S238", "bonds_angstrom": {"Si99": 2.139, "Si100": 2.212}, "bond_angles_degrees": [63.0], "iao_charge": -0.37}, {"atom": "Si100", "bonds_angstrom": {"S238": 2.212, "Si99": 2.274, "Si91": 2.325, "Si92": 2.34}, "bond_angles_degrees": [56.9, 102.0, 110.6, 116.2, 118.9, 129.9], "iao_charge": 0.13, "iao_charge_in_the_clean_stack": 0.05}, {"atom": "Si89", "bonds_angstrom": {"O110": 1.675, "Si98": 2.366, "Si81": 2.38, "Si84": 2.392}, "bond_angles_degrees": [102.0, 103.8, 106.4, 107.1, 113.8, 124.1], "iao_charge": 0.45, "iao_charge_in_the_clean_stack": -0.16}, {"atom": "Si99", "bonds_angstrom": {"O110": 1.636, "S238": 2.139, "Si100": 2.274, "Si96": 2.291}, "bond_angles_degrees": [60.1, 112.1, 113.1, 114.0, 121.6, 126.7], "iao_charge": 0.7, "iao_charge_in_the_clean_stack": 0.63}, {"atom": "O110", "bonds_angstrom": {"Si99": 1.636, "Si89": 1.675}, "bond_angles_degrees": [118.1], "iao_charge": -0.88, "iao_charge_in_the_clean_stack": -0.84}, {"atom": "Hf146", "bonds_angstrom": {"O195": 1.917, "O199": 1.946, "O227": 1.986, "O149": 1.991}, "bond_angles_degrees": [81.6, 81.8, 105.4, 106.4, 123.8, 129.7], "iao_charge": 1.53, "iao_charge_in_the_clean_stack": 1.59}, {"atom": "Hf142", "bonds_angstrom": {"O191": 2.031, "O203": 2.073, "O157": 2.092, "O178": 2.143, "O173": 2.159, "O234": 2.205, "O172": 2.463}, "iao_charge": 1.5, "iao_charge_in_the_clean_stack": 1.51}, {"atom": "O195", "bonds_angstrom": {"Hf146": 1.917, "Hf163": 2.121}, "bond_angles_degrees": [102.9], "iao_charge": -0.79, "iao_charge_in_the_clean_stack": -0.78}], "new_bonds_angstrom": {"Si89–O110": 1.67, "Si99–S238": 2.14, "Si100–S238": 2.21}, "broken_bonds_angstrom": {"Si89–Si99": 2.84, "O110–Hf146": 3.69, "Hf142–O195": 3.11}, "largest_move_of_a_host_atom_angstrom": {"within 5 Å": 1.78, "beyond": 0.42}, "included_correction_for_periodic_images_eV": -0.03}, {"charge": "0", "net_spin_moment_mu_B": 1, "atoms": [{"atom": "S238", "bonds_angstrom": {"Si100": 2.129, "Si99": 2.163}, "bond_angles_degrees": [109.2], "iao_charge": -0.39}, {"atom": "Si100", "bonds_angstrom": {"S238": 2.129, "Si91": 2.316, "Si92": 2.332}, "bond_angles_degrees": [110.5, 110.6, 117.4], "iao_charge": 0.19, "iao_charge_in_the_clean_stack": 0.05}, {"atom": "Si99", "bonds_angstrom": {"O110": 1.601, "S238": 2.163, "Si89": 2.341, "Si96": 2.352}, "bond_angles_degrees": [99.6, 109.4, 109.9, 111.0, 112.5, 114.1], "iao_charge": 0.8, "iao_charge_in_the_clean_stack": 0.63}], "new_bonds_angstrom": {"Si99–S238": 2.16, "Si100–S238": 2.13}, "broken_bonds_angstrom": {"Si99–Si100": 3.5}, "largest_move_of_a_host_atom_angstrom": {"within 5 Å": 0.96, "beyond": 0.22}, "hirshfeld_spins": {"Si100": 0.51}, "hyperfine_couplings_MHz": [{"atom": "Si100", "isotope": "Si-29", "isotropic": -337.8, "principal_values": [-473.9, -270.0, -269.5]}, {"atom": "Si83", "isotope": "Si-29", "isotropic": -38.3, "principal_values": [-48.0, -34.1, -32.7]}, {"atom": "Si91", "isotope": "Si-29", "isotropic": -13.2, "principal_values": [-20.9, -10.7, -8.1]}, {"atom": "S238", "isotope": "S-33", "isotropic": 12.9, "principal_values": [9.3, 11.1, 18.2]}], "localised_orbitals": [{"eV": -0.38, "spin": "up", "filling": 1.0, "share_on_the_near_atoms": 0.52, "largest_shares": {"Si100": 0.26, "Si91": 0.04}}, {"eV": 1.24, "spin": "down", "filling": 0.0, "share_on_the_near_atoms": 0.76, "largest_shares": {"Si100": 0.38, "Si91": 0.06}}], "included_correction_for_periodic_images_eV": 0.0, "near_atoms_angstrom": {"Si100": [0.61, 0.59, -0.64], "S238": [-0.61, -0.59, 0.64], "Si99": [-1.82, -1.93, -0.55], "Si91": [-0.7, 2.0, -1.93], "Si92": [2.17, -0.74, -1.75], "O192": [2.0, 0.38, 2.18], "O164": [-0.23, 2.77, 2.17], "O110": [-2.55, -2.74, 0.61], "Hf224": [1.78, 2.47, 2.33], "Si96": [-3.28, -0.72, -1.95], "Si84": [0.79, -2.03, -3.23], "Si89": [-0.53, -3.4, -1.84], "Si83": [-2.0, 0.65, -3.36], "O112": [3.18, 2.41, 0.62], "Hf182": [1.4, -0.92, 3.74], "O157": [-2.68, 1.21, 2.96], "O210": [-0.39, 0.11, 4.23], "O144": [0.57, -2.99, 3.14], "Hf146": [-2.76, -2.74, 2.6]}}, {"charge": "−1", "net_spin_moment_mu_B": 0, "atoms": [{"atom": "S238", "bonds_angstrom": {"Si100": 2.111, "Hf182": 2.82, "Hf146": 3.09}, "bond_angles_degrees": [97.8, 119.8, 128.6], "iao_charge": -0.52}, {"atom": "Si100", "bonds_angstrom": {"S238": 2.111, "Si99": 2.382, "Si92": 2.424, "Si91": 2.436}, "bond_angles_degrees": [84.5, 101.6, 108.9, 110.8, 123.3, 125.2], "iao_charge": 0.17, "iao_charge_in_the_clean_stack": 0.05}, {"atom": "O123", "bonds_angstrom": {"Si5": 1.634, "Hf169": 2.073}, "bond_angles_degrees": [137.7], "iao_charge": -0.87, "iao_charge_in_the_clean_stack": -0.88}, {"atom": "Hf211", "bonds_angstrom": {"O184": 1.987, "O181": 1.988, "O175": 2.053, "O131": 2.056, "O202": 2.085}, "iao_charge": 1.54, "iao_charge_in_the_clean_stack": 1.56}], "new_bonds_angstrom": {"Si100–S238": 2.11, "Hf146–S238": 3.09, "Hf182–S238": 2.82}, "broken_bonds_angstrom": {"O123–Hf211": 2.97}, "largest_move_of_a_host_atom_angstrom": {"within 5 Å": 0.83, "beyond": 0.34}, "localised_orbitals": [{"eV": -0.36, "spin": "both", "filling": 1.0, "share_on_the_near_atoms": 0.61, "largest_shares": {"S238": 0.22, "Si99": 0.1, "Si100": 0.1, "Si91": 0.04}}], "included_correction_for_periodic_images_eV": 0.02}], "higher_forms_with_the_passivant": {"charge +1": {"r²SCAN": [{"eV_higher": 0.63, "net_spin_moment_mu_B": 0, "new_bonds_angstrom": {"Si100–S238": 2.14, "O192–S238": 1.75}, "broken_bonds_angstrom": {"Hf166–O177": 3.1}}]}, "charge −1": {"HSE06": [{"eV_higher": 0.04, "net_spin_moment_mu_B": 0, "new_bonds_angstrom": {"Si99–S238": 2.18, "Si100–S238": 2.15}, "broken_bonds_angstrom": {"O123–Hf211": 3.01}}], "r²SCAN": [{"eV_higher": 0.1, "net_spin_moment_mu_B": 0, "new_bonds_angstrom": {"Si99–S238": 2.22, "Si100–S238": 2.16}}]}}, "run_times": ["r²SCAN relaxation in our DFT code, 11 runs (236 to 237 atoms): 114 to 410 s each on 16 vCPUs (AMD EPYC).", "search of the defect's forms with the learned potential PET-MAD, 3 runs (236 to 237 atoms): 147 to 329 s each on 16 vCPUs (AMD EPYC, Intel Xeon).", "r²SCAN single point with a search for lower states in our DFT code, 4 runs (236 to 237 atoms): 243 to 712 s each on 16 vCPUs (AMD EPYC).", "r²SCAN rough single points on the proposed forms in our DFT code, 3 runs (236 to 237 atoms): 102 to 170 s each on 16 vCPUs (AMD EPYC, AMD EPYC 9755, Intel Xeon).", "HSE06 relaxation in our DFT code (237 atoms): 712 s on 16 vCPUs (AMD EPYC).", "HSE06 single point with a search for lower states in our DFT code (237 atoms): 1,194 s on 32 vCPUs (AMD EPYC).", "HSE06 relaxation in our DFT code, 3 runs (236 atoms): 21 to 43 s each on one H200.", "HSE06 single point with a search for lower states in our DFT code, 3 runs (236 atoms): 56 to 67 s each on one H200.", "HISS single point with a search for lower states in our DFT code, 3 runs (236 atoms): 71 to 94 s each on one H200.", "HISS single point with a search for lower states in our DFT code (237 atoms): 1,365 s on 32 vCPUs (AMD EPYC).", "TASK single point with a search for lower states in our DFT code, 4 runs (236 to 237 atoms): 240 to 471 s each on 16 vCPUs (AMD EPYC).", "r²SCAN relaxation in our DFT code, 14 runs (237 atoms): 13 to 32 s each on one H100.", "relaxations with a learned potential, and not DFT, 6 runs (237 atoms): 6 to 17 s each on one shared H100.", "r²SCAN single point with a search for lower states in our DFT code, 4 runs (237 atoms): 16 to 23 s each on one H100.", "HSE06 relaxation in our DFT code, 5 runs (237 atoms): 23 to 60 s each on one H100.", "HSE06 single point with a search for lower states in our DFT code, 3 runs (237 atoms): 55 to 62 s each on one H100.", "HISS single point with a search for lower states in our DFT code, 3 runs (237 atoms): 71 to 81 s each on one H100.", "TASK single point with a search for lower states in our DFT code, 3 runs (237 atoms): 16 to 17 s each on one H100."]}